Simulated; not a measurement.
{"formula": "Sr4Fe2WMoO12", "space_group": "P-1", "property": "band gap and magnetic moments under pressure", "method": {"name": "r²SCAN+U (U = 2.5 eV on Fe, 3 eV on W and 2.7 eV on Mo), from cells of slightly less and more volume with the shape and atoms relaxed, at 0 K", "program": "dft", "known_error": "In our tests of r²SCAN on nine mostly stiff crystals without moments, the gap's dE/d ln V was on average 1.0 eV from the measured one and its dE/dP 7 meV per GPa, though a soft crystal's error per GPa can be many times that, and those tests say nothing of a magnet's slopes."}, "notes": ["The slopes leave out spin–orbit coupling, which can change them.", "The remaining notes are on the crystal's structure and ground state.", "The gap in r²SCAN+U may be too narrow, but a U on Mo or W can also open a gap in a crystal that is really a metal.", "r²SCAN+U can choose the wrong magnetic order, or give one to a crystal that really has none."], "caution": "Some of these results are doubtful; see the notes after them.", "values": {"gap_slope_with_pressure_meV_per_GPa": null, "gap_slope_with_log_volume_eV": null, "least_direct_gap_slope_with_log_volume_eV": null, "log_moment_slope_with_log_volume": null, "hydrostatic_bulk_modulus_GPa": null}, "structure": {"cell": {"a": 5.577, "b": 5.627, "c": 9.659, "alpha": 89.69, "beta": 73.44, "gamma": 60.22}, "sites": [["Sr", "2i", 0.2462, 0.3732, 0.1329], ["Sr", "2i", 0.2526, 0.8708, 0.6183], ["Fe", "2i", 0.494, 0.7553, 0.2572], ["W", "1a", 0, 0, 0], ["Mo", "1g", 0, 0.5, 0.5], ["O", "2i", 0.2436, 0.326, 0.628], ["O", "2i", 0.2444, 0.8263, 0.119], ["O", "2i", 0.2129, 0.655, 0.8678], ["O", "2i", 0.22, 0.1288, 0.361], ["O", "2i", 0.2678, 0.1097, 0.8936], ["O", "2i", 0.2885, 0.5931, 0.3829]], "relaxed_in": "r²SCAN+U (U = 2.5 eV on Fe, 3 eV on W and 2.7 eV on Mo)", "starting_structure": "a calculated one from the Materials Project"}, "ground_state": {"method": "r²SCAN+U", "program": "dft", "energy_above_hull_meV_per_atom": 1, "band_gap_eV": 0.32, "band_gap_with_spin_orbit_eV": 0.32, "magnetic_order": "antiferromagnetic"}, "notes_on_the_results": {"notes": ["Under pressure the cell shears or folds, by up to 17.3%, so no slope is given.", "Its elastic constants didn't settle whether the structure is mechanically stable, and these results are for it with its symmetry kept."]}, "run_times": {"this_property": ["r²SCAN+U relaxation in a fixed cell, 9 runs (40 atoms, 84 k-points, spin-polarised): from 2.0 min (1 step) to 19 min (16 steps) on 16 vCPUs (AMD EPYC), summing to 78 min."]}}